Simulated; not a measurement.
{"conductor": "Cu (fcc)", "boundary": "Σ85 (920)[001] symmetric tilt boundary", "disorientation_deg": 25.1, "series": ["The resistance of grain boundaries in Cu (fcc): symmetric tilt about [001]", "The resistance of the Σ85 (920)[001] symmetric tilt boundary in cubic conductors"], "method": "Landauer transmission at zero bias between two semi-infinite perfect crystals, from plane-wave PAW DFT in our DFT code, in r²SCAN, PBEsol and LAK (the meta-GGA of Lebeda, Aschebrock and Kümmel), all on one structure. The junction's potential comes from a slab of 253 atoms, with about 15 Å or more of each crystal, k-points that span 38 Å or more, a Gaussian smearing of 0.1 eV and no search for lower electronic states. Each crystal's potential comes from a bulk run of its own. The plane waves fade out smoothly around 450 eV in r²SCAN, 360 eV in PBEsol and 570 eV in LAK. The conductance per area, G, is averaged over the electrons' energies at 300 K, with the atoms at rest, and is summed over 876 inequivalent k-points in r²SCAN, which the program refined. With G₁ and G₂ the perfect crystals' ballistic conductances, the specific resistance is 1/G − (1/G₁ + 1/G₂)/2, a formula that takes the arriving electrons' directions to be randomised. 1 fΩ m² is 10⁻¹⁵ Ω m². In r²SCAN, PBEsol and LAK we left out the program's second self-consistent run, at 300 K and on refined k-points.", "structure_found_by": "The clean boundary is flat, ordered and at 0 K. 1,386 trials on interatomic potentials, ranked by the learned potential PET-MAD, proposed its forms. r²SCAN relaxed the best in a periodic bicrystal, whose boundaries are about 14 Å apart, and this is the lowest that ended soundly, or the simplest that ties with it. It was then set between two perfect crystals at r²SCAN's lattice, which were held at the offset of that bicrystal's grains, and r²SCAN relaxed the 19 Å between them again, in a slab with about 7 Å or more of each.", "tests": "On 15 ordered grain boundaries in 11 conductors, 25 Å of each crystal in the slab changed the resistance by at most 0.5%. Relaxing a region about 10 Å thicker around each of those boundaries changed its resistance by at most 2%. As a second code, SIESTA with TBtrans repeated 200 of our smaller ordered boundaries in PBEsol, on the same structures and by the same formula. Of those, 95 had a guest, and 183 were drawn at random. It gave no result on 2 more. Our DFT code's whole resistance differed from SIESTA's by a median 1.3%, and by at most 20%.", "lab_check": "This method missed its lab check. As a share of what measured polycrystals show for each boundary crossed, which is itself uncertain by up to twofold, the median resistance of clean coincidence boundaries was about 90% in Al, 20% in Cu and 20% in Ni. Against less certain measurements it was about 50% in Au and 80% in Mo. Aluminium's coherent twin resisted 9 times as much as in its one measurement, in each of two programs. Earlier studies by this method missed too, as real boundaries in bulk metals resisted more than the calculated ones.", "results": {"r²SCAN": {"specific_resistance_fOhm_m2": 0.122, "conductance_per_fOhm_m2": 0.9958, "perfect_crystal's_ballistic_conductance_per_fOhm_m2": 1.13, "percent_of_channels_reflected": 12.1, "program's_estimate_of_the_k_sum's_error_in_the_conductance_percent": 0.3}, "PBEsol": {"specific_resistance_fOhm_m2": 0.121, "conductance_per_fOhm_m2": 0.9994, "perfect_crystal's_ballistic_conductance_per_fOhm_m2": 1.14, "percent_of_channels_reflected": 12.1, "program's_estimate_of_the_k_sum's_error_in_the_conductance_percent": 0.4}, "LAK": {"specific_resistance_fOhm_m2": 0.126, "conductance_per_fOhm_m2": 0.9897, "perfect_crystal's_ballistic_conductance_per_fOhm_m2": 1.13, "percent_of_channels_reflected": 12.4, "program's_estimate_of_the_k_sum's_error_in_the_conductance_percent": 0.3}}, "range_across_methods_as_percent_of_their_mean": 4.0, "resistivity_that_one_such_boundary_across_a_line_every_10_nm_would_add_uOhm_cm": {"r²SCAN": 1.22, "PBEsol": 1.21, "LAK": 1.26}, "the_boundary": {"about": "In r²SCAN, for the clean boundary in the periodic bicrystal. A bond joins atoms within 3.05 Å. An atom is disturbed if its neighbours lie, as a root mean square, over a tenth of the shortest bond from their places in either grain.", "lattice_constants_A": [3.576, 3.576, 3.576], "energy_J_m2": 0.98, "excess_volume_A3_per_A2": 0.25, "repeat's_area_A2": 58.9, "the_boundary's_plane_is": "a mirror", "disturbed_atoms_per_nm2": 28.8, "net_bonds_missing_per_nm2": 8.5, "shortest_distances_A": {"bicrystal": {"Cu–Cu": 2.31}, "bulk": {"Cu–Cu": 2.53}}}, "its_electrons": {"method": "r²SCAN", "percent_reflected_at_0.15_eV_below_the_Fermi_level_at_it_and_0.15_eV_above": [12, 12, 13], "least_and_most_Bader_charge_e": {"between_the_crystals": {"Cu": [-0.09, 0.12]}, "in_the_lower_crystal": {"Cu": 0.0}}}, "structure": {"repeat_in_the_plane_A": [[3.5757, 0.0, 0.0], [-1.7878, 16.483, 0.0]], "lower_crystal": {"fills_the_heights_below_A": 3.906, "vectors_A": [[-3.5757, 0.0, 0.0], [-1.7878, -16.483, 0.0], [1.7878, 7.3688, 0.1939]], "atoms_A": [["Cu", 0.894, 12.799, 6.718]]}, "atoms_between_A": [["Cu", 0.894, 8.53, 4.004], ["Cu", -0.894, 15.907, 4.189], ["Cu", 2.682, 6.779, 4.394], ["Cu", 0.894, 14.162, 4.574], ["Cu", 0.894, 5.027, 4.79], ["Cu", -0.894, 12.413, 4.972], ["Cu", 2.682, 3.285, 5.177], ["Cu", 0.894, 10.666, 5.359], ["Cu", 0.894, 1.551, 5.554], ["Cu", -0.894, 8.916, 5.745], ["Cu", 0.894, 16.301, 5.932], ["Cu", 0.894, 7.161, 6.133], ["Cu", -0.894, 14.563, 6.311], ["Cu", 2.682, 5.402, 6.533], ["Cu", 0.894, 12.814, 6.705], ["Cu", 0.894, 3.649, 6.943], ["Cu", -0.894, 11.057, 7.103], ["Cu", 2.682, 1.922, 7.331], ["Cu", 0.894, 9.298, 7.486], ["Cu", 0.894, 0.209, 7.694], ["Cu", 2.682, 7.539, 7.866], ["Cu", 0.894, 14.972, 8.056], ["Cu", 0.894, 5.784, 8.264], ["Cu", -0.894, 13.233, 8.431], ["Cu", 2.682, 4.034, 8.687], ["Cu", 0.894, 11.453, 8.818], ["Cu", 0.894, 2.285, 9.118], ["Cu", -0.894, 9.66, 9.221], ["Cu", 2.682, 0.577, 9.502], ["Cu", 0.894, 7.908, 9.604], ["Cu", -0.894, 15.392, 9.829], ["Cu", 2.682, 6.193, 10.002], ["Cu", 0.894, 13.66, 10.159], ["Cu", 0.894, 4.449, 10.405], ["Cu", -0.894, 11.853, 10.489], ["Cu", 2.682, 2.643, 10.851], ["Cu", 0.894, 9.992, 10.902], ["Cu", 0.894, 0.925, 11.376], ["Cu", -0.894, 8.268, 11.423], ["Cu", 0.894, 15.813, 11.728], ["Cu", 0.894, 6.661, 11.774], ["Cu", -0.894, 14.08, 11.868], ["Cu", 2.682, 4.827, 12.088], ["Cu", 0.894, 12.16, 12.124], ["Cu", 0.894, 3.035, 12.468], ["Cu", -0.894, 10.371, 12.479], ["Cu", 2.682, 1.453, 13.629], ["Cu", 0.894, 8.813, 13.629], ["Cu", -0.894, 16.087, 13.629], ["Cu", 2.682, 6.975, 13.629], ["Cu", 0.894, 14.245, 13.629], ["Cu", 0.894, 5.17, 13.629], ["Cu", -0.894, 12.484, 13.629], ["Cu", -0.894, 10.371, 14.779], ["Cu", 0.894, 3.035, 14.79], ["Cu", 0.894, 12.16, 15.134], ["Cu", 2.682, 4.827, 15.17], ["Cu", -0.894, 14.08, 15.39], ["Cu", 0.894, 6.661, 15.484], ["Cu", 0.894, 15.813, 15.53], ["Cu", -0.894, 8.268, 15.835], ["Cu", 0.894, 0.925, 15.882], ["Cu", 0.894, 9.992, 16.356], ["Cu", 2.682, 2.643, 16.407], ["Cu", -0.894, 11.853, 16.769], ["Cu", 0.894, 4.449, 16.853], ["Cu", 0.894, 13.66, 17.099], ["Cu", 2.682, 6.193, 17.256], ["Cu", -0.894, 15.392, 17.429], ["Cu", 0.894, 7.908, 17.654], ["Cu", 2.682, 0.577, 17.756], ["Cu", -0.894, 9.66, 18.037], ["Cu", 0.894, 2.285, 18.14], ["Cu", 0.894, 11.453, 18.44], ["Cu", 2.682, 4.034, 18.571], ["Cu", -0.894, 13.233, 18.827], ["Cu", 0.894, 5.784, 18.994], ["Cu", 0.894, 14.972, 19.202], ["Cu", 2.682, 7.539, 19.392], ["Cu", 0.894, 0.209, 19.564], ["Cu", 0.894, 9.298, 19.772], ["Cu", 2.682, 1.922, 19.927], ["Cu", -0.894, 11.057, 20.155], ["Cu", 0.894, 3.649, 20.315], ["Cu", 0.894, 12.814, 20.553], ["Cu", 2.682, 5.402, 20.725], ["Cu", -0.894, 14.563, 20.947], ["Cu", 0.894, 7.161, 21.124], ["Cu", 0.894, 16.301, 21.326], ["Cu", -0.894, 8.916, 21.513], ["Cu", 0.894, 1.551, 21.704], ["Cu", 0.894, 10.666, 21.899], ["Cu", 2.682, 3.285, 22.081], ["Cu", -0.894, 12.413, 22.286], ["Cu", 0.894, 5.027, 22.468], ["Cu", 0.894, 14.162, 22.684], ["Cu", 2.682, 6.779, 22.864], ["Cu", -0.894, 15.907, 23.069], ["Cu", 0.894, 8.53, 23.254]], "upper_crystal": {"fills_the_heights_above_A": 23.352, "vectors_A": [[3.5757, 0.0, 0.0], [1.7878, 16.483, 0.0], [-1.7878, -7.3688, 0.1939]], "atoms_A": [["Cu", 0.894, 3.684, 20.347]]}}, "run_times": ["r²SCAN relaxation between two leads, in our DFT code (171 atoms): 19 s on one H200.", "r²SCAN transmission in our DFT code (253 atoms): 4,656 s on 32 vCPUs (AMD EPYC).", "PBEsol transmission in our DFT code (253 atoms): 8,452 s on 32 vCPUs (Intel Xeon).", "LAK transmission in our DFT code (253 atoms): 5,351 s on 32 vCPUs (AMD EPYC)."]}